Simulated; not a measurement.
{"material": "amorphous Ca₀.₉Al₀.₁O₁.₀₅ on GaAs", "family": "amorphous insulators on silicon, germanium and other cubic channels", "design": {"channel": "GaAs", "host": "Ca", "guest": "Al", "share": 0.1, "nitrogen": 0}, "what": "one periodic stack of amorphous Ca₀.₉Al₀.₁O₁.₀₅ and GaAs(001), with two interfaces", "formula": "Al8Ca67Ga48As40O91", "method": "A stack is periodic, with two abrupt interfaces on GaAs(001), and has no native oxide, interlayer, hydrogen or fixed charge. Both of the channel's faces end in Ga. The insulator has just enough extra anions to take the electrons of the faces' cut bonds. The insulator was melted and quenched between the faces by the learned potential PET-MAD, with every mass set to 25 u, under restraints that keep the channel whole, its back bonds free of anions, the anions apart and the film unpolarised. Then r²SCAN relaxed it for up to about eight steps at one k-point, with the channel's inner planes held, and lined up the two sides by the potentials at their atoms. The insulator's edges are medians over 6 cells of the glass alone, which PET-MAD quenched and r²SCAN relaxed. They are from PBE0 with 1/ε∞ of exact exchange, in one snapshot of PET-MAD's zero-point and 300 K vibrations. The channel's edges are HSE06's at r²SCAN's lattice, with the valence edge raised as spin–orbit coupling raises r²SCAN's. The code is our DFT code, but for the channel's lattice and spin–orbit shift and the glass's ε∞, which are VASP's.", "check_against_measurements": {"summary": "This method failed its check, against internal photoemission from one group on 12 channels and photoemission from seven groups on silicon. Between channels, a change in the insulator's conduction edge over the channel's valence edge was 0.68 eV off (root mean square), where 0.5 was allowed and predicting no change gives 0.70. A change of insulator was 0.69 eV off for electrons, against 0.64, and 0.87 for holes, against 0.92. Without silica, both were about twice as far off as predicting no change. Against internal photoemission, the conduction edges of insulators other than silica lay 0.5 eV too low on silicon, on average, and 0.5 eV too high on germanium. Barriers for holes were 0.7 eV too high on average, and Al₂O₃'s and HfO₂'s on silicon 0.9 to 2.3 eV too high. Nine of the alloy channels weren't compared, SiGe among them. The channel's gap, which the barrier for electrons subtracts, is unchecked, as are the density, the permittivity and the bonds.", "properties": {}}, "caveats": ["The potential feels no long-range field, and it sets where the ions near the interface end up, and so the interface's dipole. Melting eight pairs again in r²SCAN moved their mean barriers by up to 0.7 eV, and the standard errors leave that out.", "A stack has a gap if r²SCAN gives it over 0.3 eV at its one k-point. The others are averaged in, and the mean is unsound if they are the majority.", "By our own rule, a cell is partly crystallised if its cations' strongest Bragg peak is over half a perfect crystal's. Glassy ones have 0.15 to 0.4 of it, and some lie between.", "The hybrid's gaps of these glasses can miss those of real films by about 2 eV either way. Silica's is 9.9 eV against a measured 8.9 (Afanas'ev and Stesmans, 2000)."], "this_stack": {"electron_barrier_ev": 1.661, "hole_barrier_ev": 2.405, "r2scan_gap_at_one_k_point_ev": 1.852}, "mean_of_all_stacks": {"electron_barrier_ev": 1.645, "hole_barrier_ev": 2.421, "percent_with_a_gap": 100.0}, "partly_crystallised": false, "strongest_bragg_peak_of_the_cations": 0.205, "mean_atom_of_the_channel_faces": {"bonds_to_insulator_anions": 2.0, "bonds_to_insulator_cations": 0.062, "bonds_along_the_face": 0.0, "share_with_under_four_bonds": 0.0}, "largest_force_left_ev_angstrom": 0.46, "quench_ps": 13.8, "structure_from_learned_potential": {"lattice_angstrom": [[11.336, 0.0, 0.0], [0.0, 11.336, 0.0], [0.0, 0.0, 39.771]], "sites_fractional": [["Ga", 0.0311, 0.0293, 0.355], ["Ga", 0.2287, 0.2464, 0.3557], ["Ga", 0.9819, 0.4917, 0.3637], ["Ga", 0.2692, 0.7756, 0.3516], ["Ga", 0.4839, 0.9982, 0.3585], ["Ga", 0.7909, 0.2704, 0.3596], ["Ga", 0.5096, 0.5458, 0.3525], ["Ga", 0.7509, 0.7373, 0.354], ["As", 0.1207, 0.3874, 0.3225], ["As", 0.3724, 0.131, 0.3218], ["As", 0.1261, 0.8832, 0.3196], ["As", 0.3714, 0.6348, 0.3158], ["As", 0.6242, 0.3732, 0.3267], ["As", 0.8846, 0.1329, 0.3197], ["As", 0.6331, 0.8871, 0.3224], ["As", 0.8873, 0.6233, 0.3216], ["Ga", 0.0056, 0.2579, 0.2846], ["Ga", 0.2552, 0.0054, 0.2845], ["Ga", 0.0025, 0.7514, 0.2849], ["Ga", 0.2486, 0.4983, 0.2843], ["Ga", 0.504, 0.2526, 0.287], ["Ga", 0.7559, 0.0058, 0.285], ["Ga", 0.5082, 0.7592, 0.2845], ["Ga", 0.7496, 0.4984, 0.2875], ["As", 0.125, 0.125, 0.2494], ["As", 0.375, 0.375, 0.2494], ["As", 0.125, 0.625, 0.2494], ["As", 0.375, 0.875, 0.2494], ["As", 0.625, 0.125, 0.2494], ["As", 0.875, 0.375, 0.2494], ["As", 0.625, 0.625, 0.2494], ["As", 0.875, 0.875, 0.2494], ["Ga", 0.0, 0.0, 0.2138], ["Ga", 0.25, 0.25, 0.2138], ["Ga", 0.0, 0.5, 0.2138], ["Ga", 0.25, 0.75, 0.2138], ["Ga", 0.5, 0.0, 0.2138], ["Ga", 0.75, 0.25, 0.2138], ["Ga", 0.5, 0.5, 0.2138], ["Ga", 0.75, 0.75, 0.2138], ["As", 0.125, 0.375, 0.1782], ["As", 0.375, 0.125, 0.1782], ["As", 0.125, 0.875, 0.1782], ["As", 0.375, 0.625, 0.1782], ["As", 0.625, 0.375, 0.1782], ["As", 0.875, 0.125, 0.1782], ["As", 0.625, 0.875, 0.1782], ["As", 0.875, 0.625, 0.1782], ["Ga", 0.0, 0.25, 0.1425], ["Ga", 0.25, 0.0, 0.1425], ["Ga", 0.0, 0.75, 0.1425], ["Ga", 0.25, 0.5, 0.1425], ["Ga", 0.5, 0.25, 0.1425], ["Ga", 0.75, 0.0, 0.1425], ["Ga", 0.5, 0.75, 0.1425], ["Ga", 0.75, 0.5, 0.1425], ["As", 0.125, 0.125, 0.1069], ["As", 0.375, 0.375, 0.1069], ["As", 0.125, 0.625, 0.1069], ["As", 0.375, 0.875, 0.1069], ["As", 0.625, 0.125, 0.1069], ["As", 0.875, 0.375, 0.1069], ["As", 0.625, 0.625, 0.1069], ["As", 0.875, 0.875, 0.1069], ["Ga", 0.9996, 0.0006, 0.071], ["Ga", 0.2508, 0.2504, 0.0704], ["Ga", 0.9986, 0.4992, 0.0708], ["Ga", 0.258, 0.745, 0.0713], ["Ga", 0.5014, 0.9976, 0.0692], ["Ga", 0.7563, 0.2468, 0.0708], ["Ga", 0.4975, 0.4988, 0.0726], ["Ga", 0.7459, 0.757, 0.0692], ["As", 0.1213, 0.3725, 0.0346], ["As", 0.3814, 0.1304, 0.0339], ["As", 0.1444, 0.8856, 0.0385], ["As", 0.3721, 0.6096, 0.0344], ["As", 0.6279, 0.3802, 0.0387], ["As", 0.877, 0.1207, 0.0325], ["As", 0.614, 0.8689, 0.029], ["As", 0.8815, 0.6366, 0.0348], ["Ga", 0.0321, 0.224, 0.9971], ["Ga", 0.2522, 0.0126, 0.9976], ["Ga", 0.0366, 0.7536, 0.0041], ["Ga", 0.2252, 0.5105, 0.9962], ["Ga", 0.5189, 0.2522, 0.0009], ["Ga", 0.7238, 0.0209, 0.9965], ["Ga", 0.5021, 0.7038, 0.9941], ["Ga", 0.736, 0.5188, 0.0039], ["O", 0.3438, 0.4628, 0.4538], ["O", 0.8032, 0.686, 0.6829], ["Ca", 0.5505, 0.3133, 0.5001], ["Ca", 0.2969, 0.1137, 0.4219], ["O", 0.3368, 0.6698, 0.5244], ["Ca", 0.9827, 0.5689, 0.4569], ["O", 0.5688, 0.5117, 0.8101], ["Ca", 0.0536, 0.7939, 0.6839], ["O", 0.1269, 0.6359, 0.9843], ["Ca", 0.0239, 0.9224, 0.8581], ["Ca", 0.1009, 0.0953, 0.5646], ["O", 0.7217, 0.9903, 0.4465], ["O", 0.4652, 0.3142, 0.961], ["Ca", 0.297, 0.8464, 0.4957], ["O", 0.9901, 0.7762, 0.4608], ["Ca", 0.0167, 0.7434, 0.5866], ["O", 0.6461, 0.042, 0.8936], ["O", 0.0869, 0.4749, 0.4944], ["O", 0.3011, 0.3161, 0.3913], ["O", 0.2208, 0.7187, 0.3928], ["O", 0.539, 0.7519, 0.4599], ["Ca", 0.7567, 0.8964, 0.6814], ["O", 0.0142, 0.2732, 0.5462], ["O", 0.7214, 0.0906, 0.6594], ["Ca", 0.3677, 0.814, 0.654], ["O", 0.4358, 0.7102, 0.7648], ["O", 0.4371, 0.2261, 0.4553], ["O", 0.4119, 0.7085, 0.9567], ["Ca", 0.5932, 0.8237, 0.5257], ["Ca", 0.7913, 0.6524, 0.8825], ["Ca", 0.5803, 0.8544, 0.7627], ["O", 0.3144, 0.1307, 0.5689], ["O", 0.677, 0.6973, 0.7844], ["O", 0.8668, 0.3027, 0.6458], ["O", 0.7729, 0.1215, 0.5786], ["Ca", 0.6425, 0.4968, 0.5661], ["Ca", 0.9955, 0.6298, 0.8272], ["O", 0.1982, 0.2216, 0.4632], ["O", 0.9262, 0.7091, 0.7823], ["O", 0.7533, 0.8826, 0.7382], ["Ca", 0.7934, 0.843, 0.8105], ["Ca", 0.9642, 0.1482, 0.4197], ["O", 0.0877, 0.5481, 0.5721], ["Ca", 0.7074, 0.2706, 0.6116], ["O", 0.821, 0.4139, 0.5766], ["O", 0.7872, 0.4316, 0.9688], ["Ca", 0.921, 0.0051, 0.7392], ["O", 0.4592, 0.965, 0.5145], ["Ca", 0.529, 0.7512, 0.9139], ["Ca", 0.2153, 0.7646, 0.9457], ["O", 0.0458, 0.6723, 0.6378], ["O", 0.6397, 0.3996, 0.4444], ["O", 0.6295, 0.5498, 0.6269], ["O", 0.3493, 0.329, 0.514], ["O", 0.5365, 0.0498, 0.3997], ["Ca", 0.8018, 0.3046, 0.7805], ["O", 0.1494, 0.1246, 0.9795], ["O", 0.2546, 0.7242, 0.6943], ["Ca", 0.2083, 0.577, 0.6164], ["Al", 0.3017, 0.9805, 0.9134], ["Ca", 0.8149, 0.6827, 0.7395], ["Ca", 0.999, 0.3395, 0.6031], ["Ca", 0.2255, 0.4954, 0.532], ["Ca", 0.7492, 0.9768, 0.3909], ["O", 0.7741, 0.9173, 0.5111], ["O", 0.8097, 0.5258, 0.8325], ["Ca", 0.8295, 0.7376, 0.9563], ["O", 0.1541, 0.9439, 0.9033], ["O", 0.9579, 0.9717, 0.393], ["O", 0.5495, 0.6744, 0.5578], ["O", 0.3893, 0.8712, 0.3677], ["Ca", 0.4087, 0.3057, 0.5719], ["O", 0.5682, 0.8249, 0.6585], ["Ca", 0.2537, 0.7706, 0.7519], ["Al", 0.3996, 0.6495, 0.5659], ["O", 0.7168, 0.2546, 0.827], ["Ca", 0.8116, 0.2581, 0.5387], ["Ca", 0.0261, 0.7802, 0.4052], ["O", 0.6784, 0.3005, 0.9077], ["O", 0.7843, 0.7752, 0.3987], ["O", 0.6285, 0.1462, 0.9814], ["Ca", 0.7933, 0.7969, 0.4578], ["Ca", 0.9939, 0.4717, 0.9527], ["Ca", 0.033, 0.2812, 0.4912], ["Ca", 0.6229, 0.7494, 0.6064], ["O", 0.5938, 0.2938, 0.5548], ["O", 0.4509, 0.5607, 0.3965], ["O", 0.9058, 0.7721, 0.8523], ["Ca", 0.6054, 0.4659, 0.9374], ["O", 0.574, 0.8847, 0.8185], ["Ca", 0.556, 0.036, 0.6345], ["Ca", 0.2899, 0.5333, 0.6969], ["Ca", 0.2742, 0.2596, 0.947], ["O", 0.7405, 0.4859, 0.759], ["O", 0.1853, 0.9782, 0.5177], ["Ca", 0.5025, 0.9968, 0.8583], ["Ca", 0.9494, 0.4835, 0.5374], ["O", 0.5974, 0.5793, 0.8905], ["Al", 0.7168, 0.5557, 0.7986], ["Ca", 0.6146, 0.6397, 0.6768], ["Al", 0.0332, 0.8224, 0.7819], ["O", 0.8903, 0.0181, 0.8925], ["Ca", 0.469, 0.3755, 0.4146], ["O", 0.7977, 0.0059, 0.9549], ["O", 0.6401, 0.6255, 0.9789], ["Al", 0.7804, 0.0449, 0.4845], ["O", 0.04, 0.5606, 0.4019], ["Ca", 0.8549, 0.5959, 0.6348], ["O", 0.3573, 0.125, 0.9084], ["O", 0.8515, 0.3854, 0.4913], ["Ca", 0.6444, 0.4155, 0.8556], ["Ca", 0.5207, 0.9654, 0.4581], ["O", 0.899, 0.367, 0.3792], ["Al", 0.733, 0.4667, 0.4758], ["Ca", 0.9257, 0.1014, 0.6424], ["Ca", 0.4666, 0.5875, 0.487], ["O", 0.073, 0.85, 0.7399], ["O", 0.7851, 0.5996, 0.4591], ["O", 0.2051, 0.4358, 0.9563], ["O", 0.9981, 0.9204, 0.5618], ["O", 0.3324, 0.9349, 0.4462], ["O", 0.2983, 0.9438, 0.9583], ["O", 0.7219, 0.8125, 0.9146], ["Ca", 0.5404, 0.1649, 0.9271], ["O", 0.0057, 0.8343, 0.9654], ["Al", 0.3136, 0.3223, 0.4704], ["O", 0.151, 0.7551, 0.8034], ["Ca", 0.5984, 0.0927, 0.5487], ["O", 0.8479, 0.1902, 0.7387], ["Ca", 0.6478, 0.613, 0.4183], ["O", 0.0912, 0.1688, 0.6165], ["O", 0.5825, 0.9282, 0.5798], ["Ca", 0.3686, 0.938, 0.5781], ["O", 0.6772, 0.1537, 0.4959], ["Ca", 0.2408, 0.5167, 0.4037], ["Ca", 0.5344, 0.5394, 0.7539], ["O", 0.9245, 0.0984, 0.4774], ["O", 0.9084, 0.6058, 0.9237], ["Ca", 0.3144, 0.1153, 0.5108], ["O", 0.9461, 0.9588, 0.6799], ["O", 0.3603, 0.9902, 0.6329], ["O", 0.1323, 0.134, 0.3786], ["O", 0.8177, 0.7415, 0.5945], ["Ca", 0.0148, 0.0148, 0.9407], ["Ca", 0.2842, 0.1668, 0.6288], ["O", 0.4838, 0.5101, 0.6988], ["O", 0.9635, 0.9484, 0.799], ["O", 0.645, 0.622, 0.363], ["O", 0.4932, 0.2447, 0.6242], ["Al", 0.7613, 0.9605, 0.9124], ["Ca", 0.7882, 0.2463, 0.9546], ["Ca", 0.4992, 0.6974, 0.8197], ["Ca", 0.8104, 0.9297, 0.5714], ["Ca", 0.0067, 0.9219, 0.5038], ["Ca", 0.6451, 0.1901, 0.4355], ["O", 0.3415, 0.7405, 0.5982], ["O", 0.3739, 0.5019, 0.5781], ["O", 0.6259, 0.4948, 0.5072], ["O", 0.7797, 0.1737, 0.3968], ["Ca", 0.4689, 0.4311, 0.6427], ["O", 0.2747, 0.438, 0.6505], ["Ca", 0.392, 0.7769, 0.4162], ["O", 0.399, 0.8817, 0.8919], ["Ca", 0.7705, 0.2445, 0.6922], ["Ca", 0.7767, 0.1737, 0.8717], ["O", 0.9807, 0.2589, 0.9544]]}, "structure_after_r2scan": {"lattice_angstrom": [[11.336, 0.0, 0.0], [0.0, 11.336, 0.0], [0.0, 0.0, 39.771]], "sites_fractional": [["Ga", 0.0265, 0.0238, 0.3554], ["Ga", 0.2194, 0.2419, 0.3552], ["Ga", 0.9688, 0.4965, 0.3626], ["Ga", 0.2661, 0.7805, 0.3546], ["Ga", 0.4824, 0.0041, 0.3584], ["Ga", 0.7901, 0.269, 0.362], ["Ga", 0.4984, 0.5427, 0.3539], ["Ga", 0.7382, 0.7375, 0.354], ["As", 0.1108, 0.3859, 0.3231], ["As", 0.3674, 0.1322, 0.3212], ["As", 0.1236, 0.8805, 0.3199], ["As", 0.3649, 0.638, 0.3171], ["As", 0.6189, 0.3718, 0.3277], ["As", 0.8815, 0.1336, 0.321], ["As", 0.6275, 0.8903, 0.3225], ["As", 0.8771, 0.6271, 0.3205], ["Ga", 0.0027, 0.2551, 0.2844], ["Ga", 0.253, 0.0027, 0.2847], ["Ga", 0.0006, 0.7506, 0.2848], ["Ga", 0.2458, 0.4985, 0.2851], ["Ga", 0.5013, 0.2531, 0.287], ["Ga", 0.7536, 0.0057, 0.2853], ["Ga", 0.5053, 0.7571, 0.2851], ["Ga", 0.7454, 0.4949, 0.2875], ["As", 0.125, 0.125, 0.2494], ["As", 0.375, 0.375, 0.2494], ["As", 0.125, 0.625, 0.2494], ["As", 0.375, 0.875, 0.2494], ["As", 0.625, 0.125, 0.2494], ["As", 0.875, 0.375, 0.2494], ["As", 0.625, 0.625, 0.2494], ["As", 0.875, 0.875, 0.2494], ["Ga", 0.0, 0.0, 0.2138], ["Ga", 0.25, 0.25, 0.2138], ["Ga", 0.0, 0.5, 0.2138], ["Ga", 0.25, 0.75, 0.2138], ["Ga", 0.5, 0.0, 0.2138], ["Ga", 0.75, 0.25, 0.2138], ["Ga", 0.5, 0.5, 0.2138], ["Ga", 0.75, 0.75, 0.2138], ["As", 0.125, 0.375, 0.1782], ["As", 0.375, 0.125, 0.1782], ["As", 0.125, 0.875, 0.1782], ["As", 0.375, 0.625, 0.1782], ["As", 0.625, 0.375, 0.1782], ["As", 0.875, 0.125, 0.1782], ["As", 0.625, 0.875, 0.1782], ["As", 0.875, 0.625, 0.1782], ["Ga", 0.0, 0.25, 0.1425], ["Ga", 0.25, 0.0, 0.1425], ["Ga", 0.0, 0.75, 0.1425], ["Ga", 0.25, 0.5, 0.1425], ["Ga", 0.5, 0.25, 0.1425], ["Ga", 0.75, 0.0, 0.1425], ["Ga", 0.5, 0.75, 0.1425], ["Ga", 0.75, 0.5, 0.1425], ["As", 0.125, 0.125, 0.1069], ["As", 0.375, 0.375, 0.1069], ["As", 0.125, 0.625, 0.1069], ["As", 0.375, 0.875, 0.1069], ["As", 0.625, 0.125, 0.1069], ["As", 0.875, 0.375, 0.1069], ["As", 0.625, 0.625, 0.1069], ["As", 0.875, 0.875, 0.1069], ["Ga", 1.0, 0.9995, 0.071], ["Ga", 0.2507, 0.2495, 0.0705], ["Ga", 0.9994, 0.4981, 0.0708], ["Ga", 0.2581, 0.7439, 0.0714], ["Ga", 0.5019, 0.9957, 0.0694], ["Ga", 0.7559, 0.2461, 0.0708], ["Ga", 0.4972, 0.4986, 0.0725], ["Ga", 0.7461, 0.7552, 0.0695], ["As", 0.1194, 0.3687, 0.0348], ["As", 0.3782, 0.1255, 0.0345], ["As", 0.1416, 0.8815, 0.0385], ["As", 0.369, 0.6065, 0.0346], ["As", 0.6248, 0.3761, 0.0389], ["As", 0.8747, 0.1177, 0.0325], ["As", 0.6125, 0.8643, 0.0296], ["As", 0.8797, 0.6325, 0.0353], ["Ga", 0.0285, 0.2195, 0.9971], ["Ga", 0.2476, 0.0079, 0.9979], ["Ga", 0.0335, 0.7478, 0.0042], ["Ga", 0.2226, 0.5055, 0.996], ["Ga", 0.516, 0.2452, 0.0016], ["Ga", 0.7219, 0.0149, 0.997], ["Ga", 0.5018, 0.6993, 0.9949], ["Ga", 0.7347, 0.5132, 0.0045], ["O", 0.3186, 0.443, 0.4546], ["O", 0.7508, 0.6563, 0.6843], ["Ca", 0.5172, 0.2913, 0.4997], ["Ca", 0.292, 0.0963, 0.4179], ["O", 0.3159, 0.657, 0.5216], ["Ca", 0.9645, 0.5579, 0.4569], ["O", 0.5344, 0.4956, 0.8126], ["Ca", 0.0233, 0.7696, 0.684], ["O", 0.1237, 0.6301, 0.9845], ["Ca", 0.0091, 0.8995, 0.8581], ["Ca", 0.0621, 0.0729, 0.5659], ["O", 0.7065, 0.9741, 0.4461], ["O", 0.4598, 0.305, 0.9617], ["Ca", 0.2785, 0.8319, 0.4932], ["O", 0.9606, 0.7588, 0.4616], ["Ca", 0.9748, 0.7227, 0.5887], ["O", 0.6365, 0.0291, 0.8947], ["O", 0.0529, 0.4519, 0.4942], ["O", 0.2848, 0.3079, 0.392], ["O", 0.2228, 0.7154, 0.3953], ["O", 0.5137, 0.7605, 0.4675], ["Ca", 0.7183, 0.8662, 0.6822], ["O", 0.9797, 0.2549, 0.5489], ["O", 0.6795, 0.0587, 0.6626], ["Ca", 0.3271, 0.792, 0.6525], ["O", 0.4176, 0.6933, 0.764], ["O", 0.405, 0.2047, 0.4565], ["O", 0.4092, 0.7046, 0.958], ["Ca", 0.5563, 0.8055, 0.5246], ["Ca", 0.7817, 0.6341, 0.8824], ["Ca", 0.5565, 0.8394, 0.7639], ["O", 0.2703, 0.1144, 0.5697], ["O", 0.6551, 0.6812, 0.7884], ["O", 0.8259, 0.2701, 0.6475], ["O", 0.7388, 0.1006, 0.5812], ["Ca", 0.6091, 0.4766, 0.5654], ["Ca", 0.9721, 0.6054, 0.8217], ["O", 0.1592, 0.203, 0.4597], ["O", 0.9068, 0.6927, 0.7775], ["O", 0.7278, 0.8596, 0.7393], ["Ca", 0.7784, 0.8254, 0.8091], ["Ca", 0.9875, 0.1199, 0.4265], ["O", 0.0607, 0.5506, 0.5676], ["Ca", 0.6683, 0.2531, 0.6122], ["O", 0.7877, 0.3961, 0.5795], ["O", 0.7849, 0.4241, 0.9697], ["Ca", 0.8931, 0.9829, 0.7382], ["O", 0.4259, 0.9595, 0.5174], ["Ca", 0.5225, 0.7413, 0.9139], ["Ca", 0.2143, 0.759, 0.9464], ["O", 0.0087, 0.6389, 0.6388], ["O", 0.6286, 0.3731, 0.4429], ["O", 0.586, 0.5232, 0.6282], ["O", 0.3082, 0.3041, 0.5133], ["O", 0.5339, 0.069, 0.3983], ["Ca", 0.7579, 0.2821, 0.7814], ["O", 0.145, 0.1195, 0.9801], ["O", 0.2205, 0.69, 0.6923], ["Ca", 0.1765, 0.5551, 0.6127], ["Al", 0.2932, 0.973, 0.9131], ["Ca", 0.7752, 0.657, 0.7402], ["Ca", 0.9599, 0.3108, 0.6071], ["Ca", 0.1991, 0.4869, 0.5278], ["Ca", 0.7599, 0.9711, 0.3919], ["O", 0.742, 0.8942, 0.5119], ["O", 0.7848, 0.5, 0.8308], ["Ca", 0.8263, 0.7281, 0.9558], ["O", 0.1461, 0.9334, 0.9029], ["O", 0.9634, 0.9607, 0.3942], ["O", 0.5213, 0.6537, 0.5577], ["O", 0.3814, 0.8838, 0.3705], ["Ca", 0.3681, 0.2885, 0.571], ["O", 0.5245, 0.7997, 0.6597], ["Ca", 0.2348, 0.7447, 0.7486], ["Al", 0.3699, 0.6315, 0.5637], ["O", 0.6783, 0.2337, 0.829], ["Ca", 0.777, 0.2367, 0.5408], ["Ca", 0.0126, 0.7691, 0.4063], ["O", 0.6702, 0.2886, 0.9089], ["O", 0.7929, 0.7683, 0.3971], ["O", 0.6262, 0.14, 0.9823], ["Ca", 0.7536, 0.772, 0.4557], ["Ca", 0.9913, 0.4651, 0.9529], ["Ca", 0.9996, 0.2626, 0.4936], ["Ca", 0.5793, 0.7286, 0.6073], ["O", 0.5584, 0.2759, 0.5549], ["O", 0.4428, 0.5366, 0.3976], ["O", 0.8931, 0.747, 0.8496], ["Ca", 0.5992, 0.4548, 0.9396], ["O", 0.5513, 0.8744, 0.8187], ["Ca", 0.5162, 0.0123, 0.6351], ["Ca", 0.2382, 0.498, 0.6931], ["Ca", 0.268, 0.2523, 0.9473], ["O", 0.6945, 0.4637, 0.7598], ["O", 0.1561, 0.949, 0.5191], ["Ca", 0.4918, 0.9898, 0.8586], ["Ca", 0.9225, 0.4586, 0.5397], ["O", 0.5881, 0.5644, 0.8926], ["Al", 0.6812, 0.5345, 0.7997], ["Ca", 0.5627, 0.6139, 0.6784], ["Al", 0.0175, 0.8033, 0.7791], ["O", 0.8808, 0.0033, 0.8918], ["Ca", 0.4512, 0.3521, 0.4157], ["O", 0.7916, 0.9953, 0.9549], ["O", 0.6379, 0.6191, 0.9798], ["Al", 0.7569, 0.0212, 0.486], ["O", 0.0306, 0.5543, 0.4018], ["Ca", 0.8081, 0.5724, 0.6359], ["O", 0.3494, 0.1175, 0.9081], ["O", 0.8164, 0.3607, 0.4954], ["Ca", 0.6181, 0.3988, 0.8577], ["Ca", 0.5011, 0.9793, 0.4634], ["O", 0.8411, 0.4118, 0.3787], ["Al", 0.7072, 0.4455, 0.4767], ["Ca", 0.8799, 0.0682, 0.641], ["Ca", 0.4471, 0.5772, 0.4828], ["O", 0.0606, 0.8407, 0.738], ["O", 0.7642, 0.5721, 0.4571], ["O", 0.2033, 0.4304, 0.9561], ["O", 0.9589, 0.8999, 0.5643], ["O", 0.3235, 0.9291, 0.4458], ["O", 0.292, 0.9402, 0.9583], ["O", 0.7161, 0.7994, 0.9142], ["Ca", 0.533, 0.1522, 0.9284], ["O", 0.001, 0.8268, 0.9655], ["Al", 0.279, 0.3006, 0.469], ["O", 0.1319, 0.7232, 0.7987], ["Ca", 0.5626, 0.0741, 0.5506], ["O", 0.8114, 0.166, 0.7407], ["Ca", 0.6954, 0.5283, 0.4063], ["O", 0.0489, 0.1406, 0.6182], ["O", 0.5458, 0.9099, 0.5816], ["Ca", 0.3304, 0.9203, 0.5767], ["O", 0.647, 0.1273, 0.4964], ["Ca", 0.2337, 0.5098, 0.4032], ["Ca", 0.4902, 0.5093, 0.7554], ["O", 0.9016, 0.0764, 0.4819], ["O", 0.9027, 0.5956, 0.9234], ["Ca", 0.2741, 0.0961, 0.5112], ["O", 0.9074, 0.9284, 0.6795], ["O", 0.3194, 0.9694, 0.6325], ["O", 0.1281, 0.1266, 0.378], ["O", 0.7763, 0.7233, 0.598], ["Ca", 0.009, 0.0055, 0.9403], ["Ca", 0.2434, 0.1466, 0.6283], ["O", 0.4318, 0.4764, 0.7006], ["O", 0.9504, 0.9267, 0.7985], ["O", 0.6186, 0.6407, 0.3663], ["O", 0.4593, 0.2187, 0.6238], ["Al", 0.7532, 0.9481, 0.9127], ["Ca", 0.785, 0.2392, 0.9551], ["Ca", 0.4772, 0.6871, 0.8201], ["Ca", 0.7693, 0.9066, 0.5719], ["Ca", 0.9764, 0.8918, 0.5064], ["Ca", 0.6562, 0.1773, 0.4347], ["O", 0.3135, 0.72, 0.597], ["O", 0.3357, 0.4846, 0.5744], ["O", 0.5934, 0.4744, 0.5056], ["O", 0.8056, 0.1731, 0.3997], ["Ca", 0.4323, 0.399, 0.6445], ["O", 0.2355, 0.4036, 0.6458], ["Ca", 0.4041, 0.7726, 0.4164], ["O", 0.3908, 0.8725, 0.8927], ["Ca", 0.7319, 0.2121, 0.6936], ["Ca", 0.7626, 0.1609, 0.8718], ["O", 0.9781, 0.2543, 0.9543]]}, "definitions": "The barrier for holes is the channel's valence edge less the insulator's, and that for electrons is the insulator's conduction edge less the channel's. By our own rule, the glass's valence edge passes over one filled level for every 20 anions, which in oxides usually puts it 0.2 to 0.7 eV under the highest, and with nitrogen can put it further. Its conduction edge passes over up to as many empty levels that are spread over fewer than ten atoms.", "run_times": ["r²SCAN and HSE06 on the channel's crystal in our DFT code (8 atoms): 46 s on 16 vCPUs (Intel Xeon).", "melt, quench and vibrations of the glass with PET-MAD, 6 runs (113 atoms): 914 to 3,038 s each on 4 vCPUs (AMD EPYC, Intel Xeon).", "r²SCAN relaxation of the glass in our DFT code, 6 runs (113 atoms): 83 to 1,224 s each on 16 vCPUs (AMD EPYC, Intel Xeon).", "levels of the glass in our DFT code, once with HSE06 and twice with dielectric-dependent PBE0, 6 runs (113 atoms): 298 to 519 s each on 16 vCPUs (AMD EPYC, Intel Xeon).", "melt and quench of the insulator on the channel with PET-MAD, 10 runs (254 atoms): 912 to 3,707 s each on 16 vCPUs (AMD EPYC).", "r²SCAN relaxation of the stack in our DFT code, 10 runs (254 atoms): 466 to 1,104 s each on 16 vCPUs (AMD EPYC, Intel Xeon)."]}